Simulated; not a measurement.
{"formula": "BiSeBr", "space_group": "P6_3mc", "property": "one free layer's structure and bands, and the energy to peel it off the crystal", "method": {"name": "r²SCAN+rVV10, with HSE06 for the gap that is marked so", "program": "dft", "known_error": "In our tests its exfoliation energies lay within the wide scatter of measurements for three crystals and 35% under the one measurement for a fourth, the gaps of 11 monolayers were on average a fifth narrower than tunnelling spectra give on a substrate (which itself narrows them), and the ionisation energies of three dichalcogenides were within 0.15 eV of the usual values on a substrate, so that with the narrow gaps their affinities came out 0.4 to 0.6 eV too large, while wide-gap BN's ionisation energy was 1.5 eV too small. Those tests were all without HSE06."}, "notes": ["A layer's two faces differ, and the crystal's layers all point one way, so the free layer's energy includes that of the field across it, which the crystal lacks.", "The layer is polar, so its ionisation energies and affinities are for its lower face and then its upper one, by the heights in its structure.", "The layer's other figures leave out spin–orbit coupling.", "The shortest contact between the crystal's layers is Se–Br.", "The layer was relaxed with about 14 Å of vacuum between its images, keeping its symmetry, and wasn't tested for distortions or unstable vibrations. Its cell is converged to about 0.3% by its stress, with any steps made between relaxations in fixed cells.", "The space group and the ground state are the bulk crystal's, as are the sizes of the errors in the later notes, though their warnings about the method hold for the layer too.", "The remaining notes are on the crystal's structure and ground state.", "Without spin–orbit coupling, the gap in r²SCAN+rVV10 of a compound of Pb, Bi or Po can be far wider than the real one, as it is in PbTe and Bi₂Te₃.", "With spin–orbit coupling a gap in r²SCAN+rVV10 is usually too narrow, so it needn't be nearer the real one than the gap without."], "caution": "Some of these results are doubtful; see the notes after them.", "structure": {"free_layer": {"layer_group_in_its_standard_setting": "p3m1", "cell": {"a": 4.126, "b": 4.126, "gamma": 120.0}, "columns": ["element", "x", "y", "height_Å"], "atoms": [["Bi", 0.6667, 0.3333, -0.183], ["Se", 0.3333, 0.6667, -1.73], ["Br", 0.0, 0.0, 1.73]], "relaxed_in": "r²SCAN+rVV10"}, "bulk_crystal": {"cell": {"a": 4.126, "c": 12.862}, "sites": [["Bi", "2b", "1/3", "2/3", 0], ["Se", "2b", "1/3", "2/3", 0.3801], ["Br", "2a", 0, 0, 0.1501]], "relaxed_in": "r²SCAN+rVV10", "starting_structure": "a calculated one from the Alexandria database"}}, "values": {"exfoliation_energy_meV_per_Å2": 14.6, "exfoliation_energy_meV_per_atom": 72, "layer_band_gap_eV": 1.93, "layer_gap_is_direct": false, "layer_least_direct_gap_eV": 2.29, "layer_valence_top_at": "a point 0.3 of the way from Γ to K", "layer_conduction_bottom_at": "Γ", "layer_band_gap_hse06_eV": 2.25, "layer_band_gap_with_spin_orbit_eV": 1.2, "layer_ionisation_energy_eV": [6.43, 6.78], "layer_electron_affinity_eV": [4.5, 4.86], "layer_step_in_vacuum_level_eV": 0.35, "layer_magnetic_order": "none", "layer_thickness_between_outermost_nuclei_Å": 3.46, "layer_strain_when_freed_percent": 0.0, "layer_spacing_in_the_crystal_Å": 6.43, "shortest_contact_between_layers_Å": 3.8}, "ground_state": {"method": "r²SCAN+rVV10", "program": "dft", "energy_above_hull_meV_per_atom": 7, "magnetic_order": "none"}, "notes_on_the_results": {"notes": ["Where the edges lie is less sure than the gap, since other valleys may come close.", "In HSE06, by the DFT code, at the same positions and without spin–orbit coupling or a dipole correction, the layer's gap is 2.25 eV, indirect by 0.37 eV. The crystal's gap in HSE06 is 1.85 eV.", "In the DFT code's r²SCAN+rVV10, with no dipole correction, the layer's gap is 1.20 eV with spin–orbit coupling and 1.93 eV without.", "The remaining notes are on the crystal's structure and ground state.", "The crystal lies 7 meV per atom above another structure of this formula, one from the Materials Project in space group Pnma."]}, "run_times": {"this_property": ["r²SCAN+rVV10 single point, 7 runs: from 6 s (3 atoms, 36 k-points, cell with vacuum) to 32 s (6 atoms, 108 k-points) on 4 vCPUs (Intel Xeon), summing to 1.7 min.", "r²SCAN+rVV10 relaxation in a fixed cell, 2 runs (3 atoms, 36 k-points, cell with vacuum): 15 s (4 steps) and 16 s (6 steps) on 4 vCPUs (Intel Xeon).", "r²SCAN+rVV10 single point with band energies, 6 runs (3 atoms, 36 k-points, cell with vacuum): from 14 s (bands at 42 k-points) to 21 s (bands at 60 k-points) on 4 vCPUs (Intel Xeon), summing to 1.8 min.", "HSE06 single point with band energies, 2 runs: 17 s (6 atoms, 72 k-points, bands at 1 k-point) and 21 s (3 atoms, 36 k-points, bands at 3 k-points, cell with vacuum) on 16 vCPUs (Intel Xeon).", "r²SCAN+rVV10+SOC single point with band energies (3 atoms, 36 k-points, bands at 12 k-points, cell with vacuum): 13 s on 4 vCPUs (Intel Xeon).", "r²SCAN+rVV10+SOC single point with band energies (3 atoms, 36 k-points, with a search for the band edges over many further k-points, cell with vacuum): 9 s on 16 vCPUs (Intel Xeon).", "Together these used 30 vCPU-minutes."]}}